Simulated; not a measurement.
{"formula": "SrSnSe2", "space_group": "P4/mmm", "property": "infrared spectrum", "method": {"name": "r²SCAN+rVV10, from the harmonic vibrations at Γ and the Born charges, with the response to a field in r²SCAN", "program": "dft", "known_error": "In our tests of r²SCAN on 200 measured infrared and Raman lines of 41 crystals, half of the frequencies were within 1.6% and nine in ten within 7%, soft ones worst, but no intensity was compared with a measurement."}, "notes": ["Only a few kinds of bond are examined in naming a mode's motion, so it may also stretch others.", "The lines are at their harmonic, transverse frequencies, and a negative one is imaginary. Stability away from Γ wasn't calculated. Intensities are areas, averaged over directions and for a mole of the formula as it's written. A relative one has the largest as 100. Brackets give the direction of the field that is absorbed. Only the main shares of the kinetic energy are given.", "The remaining notes are on the crystal's structure and ground state.", "With spin–orbit coupling a gap in r²SCAN+rVV10 is usually too narrow, so it needn't be nearer the real one than the gap without."], "caution": "Some of these results are doubtful; see the notes after them.", "values": {"infrared_active_lines": 6, "strongest_line_cm-1": null}, "structure": {"cell": {"a": 4.33, "c": 6.123}, "sites": [["Sr", "1a", 0, 0, 0], ["Sn", "1d", 0.5, 0.5, 0.5], ["Se", "1b", 0, 0, 0.5], ["Se", "1c", 0.5, 0.5, 0]], "relaxed_in": "r²SCAN+rVV10", "starting_structure": "a calculated one, made by putting other elements into a structure from the Materials Project or the Crystallography Open Database and relaxing it with the learned potential PET-OMat"}, "ground_state": {"method": "r²SCAN+rVV10", "program": "dft", "energy_above_hull_meV_per_atom": 29, "magnetic_order": "none"}, "notes_on_the_results": {"notes": ["In r²SCAN+rVV10 the least direct gap is only 0.12 eV, under our limit of 0.3 eV, below which the response to a field may not be converged. So the spectrum's numbers are only as calculated, and the instability is unsure too. None but the number of lines counts as a value.", "By symmetry, the optical modes are 3A2u + 3Eu, seen in infrared spectra alone.", "The mode at 75i cm⁻¹ would give the strongest line if its frequency were real.", "The Born charges, as means over directions and each element's atoms, are 1.97 for Sr, 5.80 for Sn and −3.88 for Se. A line's dipole needn't follow from the mean Born charges, since their principal values run from −5.96 to −1.69 for Se.", "An imaginary frequency means that in r²SCAN+rVV10 the crystal would distort along that vibration. Moving the atoms along the vibration at 80i cm⁻¹ would lower the space group to P4mm.", "The highest longitudinal wave lies at 186 cm⁻¹.", "Spin–orbit coupling closes the gap in r²SCAN+rVV10, so these values, which leave it out, may be far off.", "The remaining notes are on the crystal's structure and ground state.", "Another structure of this formula, one from Alexandria in space group Cm, lies 11 meV per atom below the crystal.", "In r²SCAN+rVV10, a gap as narrow as this crystal's is often half the real one, or less."]}, "run_times": {"this_property": ["r²SCAN+rVV10 finite-difference Γ-point phonons with their ground state (4 atoms, 360 k-points): 22 s on 16 vCPUs (Intel Xeon).", "r²SCAN DFPT permittivity and Born charges with their ground state (4 atoms, 360 k-points, 3,179-point k-mesh for the density and further k-points of its own for the field's response): 5.5 min on 4 vCPUs (Intel Xeon).", "Together these used 28 vCPU-minutes."]}}